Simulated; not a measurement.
{"series": "Responses to fields and strains: Zn0.67Mg0.33O with n S on anion sites, in a cell of 48 formula units, stress-free", "what_changes": "the number n", "about": "These values are gathered from the members' own records, and the series may have further members that aren't given here. A pair of members is compared in the methods that have both. The methods disagree on it if two put it in opposite orders, each by more than any stated margin, and it's otherwise too close to tell if one is within that margin. Signs are counted likewise. A percentage is null where the mean size is within the margin. Agreement between methods doesn't show that they're right.", "quantities": [{"quantity": "the wurtzite phase's static permittivity along c", "methods_and_checks": ["DFT, for one domain at 0 K, from structures that the learned potential PET-MAD proposed. Each functional has its own relaxations. Against measurements, the static permittivity of stress-free cells in r²SCAN+rVV10 had errors of +12 to +18% (2 values) in ZnO and its alloys."], "members": [{"member": "n = 0 (Zn32Mg16O48)", "r²SCAN+rVV10": 8.22, "r²SCAN": 8.32, "PBEsol": 9.02, "LDA": 8.49, "HSE06": 8.06}, {"member": "n = 1 (Zn32Mg16O47S)", "r²SCAN+rVV10": 8.35, "r²SCAN": 8.44, "PBEsol": 9.14, "LDA": 8.63, "HSE06": 8.18}, {"member": "n = 2 (Zn32Mg16O46S2)", "r²SCAN+rVV10": 8.47, "r²SCAN": 8.56, "PBEsol": 9.26, "LDA": 8.75, "HSE06": 8.3}, {"member": "n = 4 (Zn32Mg16O44S4)", "r²SCAN+rVV10": 8.62, "r²SCAN": 8.71, "PBEsol": 9.41, "LDA": 8.92, "HSE06": 8.49}], "agreement": {"margin": 0.05, "all methods": {"on_each_member's_sign": {"agree": 4, "disagree": 0}, "on_each_pair's_order": {"agree": 6, "disagree": 0}}, "r²SCAN against r²SCAN+rVV10": {"on_each_member's_sign": {"agree": 4, "disagree": 0}, "on_each_pair's_order": {"agree": 6, "disagree": 0}, "mean_difference": 0.0925, "mean_absolute_difference_as_percent_of_the_mean_size": 1.1, "mean_absolute_difference_in_changes_between_members_as_percent_of_their_mean_size": 2.3}, "PBEsol against r²SCAN+rVV10": {"on_each_member's_sign": {"agree": 4, "disagree": 0}, "on_each_pair's_order": {"agree": 6, "disagree": 0}, "mean_difference": 0.792, "mean_absolute_difference_as_percent_of_the_mean_size": 9.4, "mean_absolute_difference_in_changes_between_members_as_percent_of_their_mean_size": 2.3}, "LDA against r²SCAN+rVV10": {"on_each_member's_sign": {"agree": 4, "disagree": 0}, "on_each_pair's_order": {"agree": 6, "disagree": 0}, "mean_difference": 0.283, "mean_absolute_difference_as_percent_of_the_mean_size": 3.4, "mean_absolute_difference_in_changes_between_members_as_percent_of_their_mean_size": 6.8}, "HSE06 against r²SCAN+rVV10": {"on_each_member's_sign": {"agree": 4, "disagree": 0}, "on_each_pair's_order": {"agree": 6, "disagree": 0}, "mean_difference": -0.157, "mean_absolute_difference_as_percent_of_the_mean_size": 1.9, "mean_absolute_difference_in_changes_between_members_as_percent_of_their_mean_size": 9.8}}}, {"quantity": "the wurtzite phase's e33, in C/m²", "methods_and_checks": ["DFT, for one domain at 0 K, from structures that the learned potential PET-MAD proposed. Each functional has its own relaxations. Against measurements, the constants e of stress-free cells in r²SCAN+rVV10 had errors of +9 to +43% (3 values) in ZnO and its alloys."], "members": [{"member": "n = 0 (Zn32Mg16O48)", "r²SCAN+rVV10": 1.45, "r²SCAN": 1.39, "PBEsol": 1.38, "LDA": 1.45, "HSE06": 1.31}, {"member": "n = 1 (Zn32Mg16O47S)", "r²SCAN+rVV10": 1.46, "r²SCAN": 1.39, "PBEsol": 1.39, "LDA": 1.46, "HSE06": 1.32}, {"member": "n = 2 (Zn32Mg16O46S2)", "r²SCAN+rVV10": 1.45, "r²SCAN": 1.39, "PBEsol": 1.39, "LDA": 1.46, "HSE06": 1.31}, {"member": "n = 4 (Zn32Mg16O44S4)", "r²SCAN+rVV10": 1.37, "r²SCAN": 1.31, "PBEsol": 1.32, "LDA": 1.39, "HSE06": 1.25}], "agreement": {"margin": 0.015, "all methods": {"on_each_member's_sign": {"agree": 4, "disagree": 0}, "on_each_pair's_order": {"agree": 3, "disagree": 0, "too_close_to_tell": 3}}, "r²SCAN against r²SCAN+rVV10": {"on_each_member's_sign": {"agree": 4, "disagree": 0}, "on_each_pair's_order": {"agree": 3, "disagree": 0, "too_close_to_tell": 3}, "mean_difference": -0.0625, "mean_absolute_difference_as_percent_of_the_mean_size": 4.4, "mean_absolute_difference_in_changes_between_members_as_percent_of_their_mean_size": 11.1}, "PBEsol against r²SCAN+rVV10": {"on_each_member's_sign": {"agree": 4, "disagree": 0}, "on_each_pair's_order": {"agree": 3, "disagree": 0, "too_close_to_tell": 3}, "mean_difference": -0.0625, "mean_absolute_difference_as_percent_of_the_mean_size": 4.4, "mean_absolute_difference_in_changes_between_members_as_percent_of_their_mean_size": 25.9}, "LDA against r²SCAN+rVV10": {"on_each_member's_sign": {"agree": 4, "disagree": 0}, "on_each_pair's_order": {"agree": 3, "disagree": 0, "too_close_to_tell": 3}, "mean_difference": 0.0075, "mean_absolute_difference_as_percent_of_the_mean_size": 0.5, "mean_absolute_difference_in_changes_between_members_as_percent_of_their_mean_size": 25.9}, "HSE06 against r²SCAN+rVV10": {"on_each_member's_sign": {"agree": 4, "disagree": 0}, "on_each_pair's_order": {"agree": 3, "disagree": 0, "too_close_to_tell": 3}, "mean_difference": -0.135, "mean_absolute_difference_as_percent_of_the_mean_size": 9.4, "mean_absolute_difference_in_changes_between_members_as_percent_of_their_mean_size": 22.2}}}, {"quantity": "the wurtzite phase's d33 with its plane clamped, in pm/V", "methods_and_checks": ["DFT, for one domain at 0 K, from structures that the learned potential PET-MAD proposed. Each functional has its own relaxations. Against measurements, the constants d of stress-free cells in r²SCAN+rVV10 had errors of +71 to +122% (2 values) in ZnO and its alloys."], "members": [{"member": "n = 0 (Zn32Mg16O48)", "r²SCAN+rVV10": 7.35, "r²SCAN": 7.04, "PBEsol": 7.26, "LDA": 7.02, "HSE06": 6.65}, {"member": "n = 1 (Zn32Mg16O47S)", "r²SCAN+rVV10": 7.58, "r²SCAN": 7.21, "PBEsol": 7.47, "LDA": 7.25, "HSE06": 6.79}, {"member": "n = 2 (Zn32Mg16O46S2)", "r²SCAN+rVV10": 7.65, "r²SCAN": 7.27, "PBEsol": 7.55, "LDA": 7.33, "HSE06": 6.85}, {"member": "n = 4 (Zn32Mg16O44S4)", "r²SCAN+rVV10": 7.13, "r²SCAN": 6.84, "PBEsol": 7.16, "LDA": 6.95, "HSE06": 6.5}], "agreement": {"margin": 0.05, "all methods": {"on_each_member's_sign": {"agree": 4, "disagree": 0}, "on_each_pair's_order": {"agree": 6, "disagree": 0}}, "r²SCAN against r²SCAN+rVV10": {"on_each_member's_sign": {"agree": 4, "disagree": 0}, "on_each_pair's_order": {"agree": 6, "disagree": 0}, "mean_difference": -0.338, "mean_absolute_difference_as_percent_of_the_mean_size": 4.5, "mean_absolute_difference_in_changes_between_members_as_percent_of_their_mean_size": 18.4}, "PBEsol against r²SCAN+rVV10": {"on_each_member's_sign": {"agree": 4, "disagree": 0}, "on_each_pair's_order": {"agree": 6, "disagree": 0}, "mean_difference": -0.0675, "mean_absolute_difference_as_percent_of_the_mean_size": 1.1, "mean_absolute_difference_in_changes_between_members_as_percent_of_their_mean_size": 24.0}, "LDA against r²SCAN+rVV10": {"on_each_member's_sign": {"agree": 4, "disagree": 0}, "on_each_pair's_order": {"agree": 6, "disagree": 0}, "mean_difference": -0.29, "mean_absolute_difference_as_percent_of_the_mean_size": 3.9, "mean_absolute_difference_in_changes_between_members_as_percent_of_their_mean_size": 25.7}, "HSE06 against r²SCAN+rVV10": {"on_each_member's_sign": {"agree": 4, "disagree": 0}, "on_each_pair's_order": {"agree": 6, "disagree": 0}, "mean_difference": -0.73, "mean_absolute_difference_as_percent_of_the_mean_size": 9.8, "mean_absolute_difference_in_changes_between_members_as_percent_of_their_mean_size": 33.5}}}, {"quantity": "the wurtzite phase's thickness coupling kt², in %", "methods_and_checks": ["DFT, for one domain at 0 K, from structures that the learned potential PET-MAD proposed. Each functional has its own relaxations. This quantity wasn't checked against measurements in ZnO."], "members": [{"member": "n = 0 (Zn32Mg16O48)", "r²SCAN+rVV10": 12.8, "r²SCAN": 11.7, "PBEsol": 11.2, "LDA": 11.9, "HSE06": 10.9}, {"member": "n = 1 (Zn32Mg16O47S)", "r²SCAN+rVV10": 13.0, "r²SCAN": 11.9, "PBEsol": 11.4, "LDA": 12.2, "HSE06": 11.0}, {"member": "n = 2 (Zn32Mg16O46S2)", "r²SCAN+rVV10": 12.9, "r²SCAN": 11.7, "PBEsol": 11.3, "LDA": 12.1, "HSE06": 10.9}, {"member": "n = 4 (Zn32Mg16O44S4)", "r²SCAN+rVV10": 11.4, "r²SCAN": 10.4, "PBEsol": 10.2, "LDA": 10.9, "HSE06": 9.7}], "agreement": {"margin": 0.15, "all methods": {"on_each_member's_sign": {"agree": 4, "disagree": 0}, "on_each_pair's_order": {"agree": 3, "disagree": 0, "too_close_to_tell": 3}}, "r²SCAN against r²SCAN+rVV10": {"on_each_member's_sign": {"agree": 4, "disagree": 0}, "on_each_pair's_order": {"agree": 4, "disagree": 0, "too_close_to_tell": 2}, "mean_difference": -1.1, "mean_absolute_difference_as_percent_of_the_mean_size": 8.8, "mean_absolute_difference_in_changes_between_members_as_percent_of_their_mean_size": 12.2}, "PBEsol against r²SCAN+rVV10": {"on_each_member's_sign": {"agree": 4, "disagree": 0}, "on_each_pair's_order": {"agree": 4, "disagree": 0, "too_close_to_tell": 2}, "mean_difference": -1.5, "mean_absolute_difference_as_percent_of_the_mean_size": 12.0, "mean_absolute_difference_in_changes_between_members_as_percent_of_their_mean_size": 24.5}, "LDA against r²SCAN+rVV10": {"on_each_member's_sign": {"agree": 4, "disagree": 0}, "on_each_pair's_order": {"agree": 4, "disagree": 0, "too_close_to_tell": 2}, "mean_difference": -0.75, "mean_absolute_difference_as_percent_of_the_mean_size": 6.0, "mean_absolute_difference_in_changes_between_members_as_percent_of_their_mean_size": 24.5}, "HSE06 against r²SCAN+rVV10": {"on_each_member's_sign": {"agree": 4, "disagree": 0}, "on_each_pair's_order": {"agree": 3, "disagree": 0, "too_close_to_tell": 3}, "mean_difference": -1.9, "mean_absolute_difference_as_percent_of_the_mean_size": 15.2, "mean_absolute_difference_in_changes_between_members_as_percent_of_their_mean_size": 20.4}}}, {"quantity": "the wurtzite phase's C33, in GPa", "methods_and_checks": ["DFT, for one domain at 0 K, from structures that the learned potential PET-MAD proposed. Each functional has its own relaxations. Against measurements, the stiffness of stress-free cells in r²SCAN+rVV10 had errors of −19 to +14% (5 values) in ZnO and its alloys."], "members": [{"member": "n = 0 (Zn32Mg16O48)", "r²SCAN+rVV10": 197.0, "r²SCAN": 197.0, "PBEsol": 190.0, "LDA": 206.0, "HSE06": 198.0}, {"member": "n = 1 (Zn32Mg16O47S)", "r²SCAN+rVV10": 193.0, "r²SCAN": 193.0, "PBEsol": 186.0, "LDA": 202.0, "HSE06": 194.0}, {"member": "n = 2 (Zn32Mg16O46S2)", "r²SCAN+rVV10": 190.0, "r²SCAN": 191.0, "PBEsol": 184.0, "LDA": 199.0, "HSE06": 191.0}, {"member": "n = 4 (Zn32Mg16O44S4)", "r²SCAN+rVV10": 193.0, "r²SCAN": 192.0, "PBEsol": 184.0, "LDA": 200.0, "HSE06": 192.0}], "agreement": {"margin": 1.5, "all methods": {"on_each_member's_sign": {"agree": 4, "disagree": 0}, "on_each_pair's_order": {"agree": 4, "disagree": 0, "too_close_to_tell": 2}}, "r²SCAN against r²SCAN+rVV10": {"on_each_member's_sign": {"agree": 4, "disagree": 0}, "on_each_pair's_order": {"agree": 4, "disagree": 0, "too_close_to_tell": 2}, "mean_difference": 0.0, "mean_absolute_difference_as_percent_of_the_mean_size": 0.3, "mean_absolute_difference_in_changes_between_members_as_percent_of_their_mean_size": 28.6}, "PBEsol against r²SCAN+rVV10": {"on_each_member's_sign": {"agree": 4, "disagree": 0}, "on_each_pair's_order": {"agree": 4, "disagree": 0, "too_close_to_tell": 2}, "mean_difference": -7.25, "mean_absolute_difference_as_percent_of_the_mean_size": 3.8, "mean_absolute_difference_in_changes_between_members_as_percent_of_their_mean_size": 42.9}, "LDA against r²SCAN+rVV10": {"on_each_member's_sign": {"agree": 4, "disagree": 0}, "on_each_pair's_order": {"agree": 4, "disagree": 0, "too_close_to_tell": 2}, "mean_difference": 8.5, "mean_absolute_difference_as_percent_of_the_mean_size": 4.4, "mean_absolute_difference_in_changes_between_members_as_percent_of_their_mean_size": 28.6}, "HSE06 against r²SCAN+rVV10": {"on_each_member's_sign": {"agree": 4, "disagree": 0}, "on_each_pair's_order": {"agree": 4, "disagree": 0, "too_close_to_tell": 2}, "mean_difference": 0.5, "mean_absolute_difference_as_percent_of_the_mean_size": 0.5, "mean_absolute_difference_in_changes_between_members_as_percent_of_their_mean_size": 28.6}}}]}